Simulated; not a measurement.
{"formula": "CeRhIn5", "space_group": "P4/mmm", "property": "altermagnetism and spin splitting", "method": {"name": "r²SCAN", "program": "dft", "known_error": "Its classing of a given order agreed with a second analysis for all 137 antiferromagnets in our tests, so it is as sure as the calculated order and structure."}, "notes": ["In the calculated order, spins are opposed in all of the Ce–Ce pairs at 4.69 Å and in none at 6.63 Å. The real crystal's pattern can be another.", "The remaining notes are on the crystal's structure and ground state.", "r²SCAN leaves the 4f electron of trivalent Ce at the Fermi level, which can make an insulator a metal. A partly filled 4f shell has several states in r²SCAN, and a calculation can end in one that is up to 0.1 eV per atom above the lowest.", "r²SCAN can give a metal moments that are too large, or that the real one lacks, and can choose the wrong order."], "values": {"is_altermagnet": false, "largest_spin_moment_within_a_sphere_μB": 0.96}, "measured": ["Measured: ordered moment 0.54 μB (tetragonal HoCoGa5-type, single crystal, for Ce, 1.5 K, unpolarized single-crystal neutron diffraction).", "Measured: ordered moment 0.75 μB (for Ce)."], "structure": {"cell": {"a": 4.686, "c": 7.53}, "sites": [["Ce", "1a", 0, 0, 0], ["Rh", "1b", 0, 0, 0.5], ["In", "1c", 0.5, 0.5, 0], ["In", "4i", 0, 0.5, 0.3051]], "relaxed_in": "r²SCAN", "starting_structure": "a calculated one from the Materials Project"}, "ground_state": {"method": "r²SCAN", "program": "dft", "energy_above_hull_meV_per_atom": 0, "magnetic_order": "antiferromagnetic"}, "notes_on_the_results": {"notes": ["It isn't an altermagnet, since a translation takes one spin's atoms to the other's, which makes the two spins' bands the same at every k-point. None of the orders that were searched is one."]}}